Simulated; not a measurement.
{"material": "amorphous Ge₃₂Sn₁₁Se₂₉Te₂₈", "family": "selector and phase-change alloys", "design": {"base": "Ge", "second": "Te", "second_percent": 28, "third": "Se", "third_percent": 29, "fourth": "Sn", "fourth_percent": 11}, "nominal_atomic_percent": {"Ge": 32.0, "Se": 29.0, "Sn": 11.0, "Te": 28.0}, "method": "One cell of this glass, which learned potentials quenched from the melt and DFT then relaxed. One cell's values scatter about the glass's. The melts were cooled under a load, which was chosen to bring six trial glasses near their measured densities. So fast a quench leaves more disorder than a real glass has, and the composition may really crystallise or unmix. VASP then calculated the cells in r²SCAN+rVV10 at one k-point, without spin. A cell counts as relaxed if no force is over 0.15 eV/Å. A learned potential proposes how the ions follow a strain or a field, and directions in which it slides are pinned. That can leave one cell's modulus a fifth too high. The moduli are Voigt's averages, an upper bound. Neighbours are counted within 0.4 Å of the sum of their covalent radii but not across four-membered rings, and their means are over the atoms. The mean bond length averages each kind of bond's median. The formation energy is from the elements' crystals and molecules, whose runs had their own cutoff and k-meshes, with no correction. The electrons' responses are plain r²SCAN's. The spectrum is of independent electrons on a finer mesh, with the empty bands raised by HSE06's shift. Tauc's line is fitted where α is 100,000 to 400,000 per cm. The index is at 1550 nm, from that spectrum alone. The index leaves out the defects' absorption, below the Tauc gap or under 0.25 eV in r²SCAN. A nearly gapless cell's index can be a fifth from the others'.", "check_against_measurements": {"summary": "Against measurements on chalcogenide films and glasses, this method's mean error, and its root-mean-square error in a change, were: density 3% low and 4% (32 cases, and 1 with no value); Young's modulus 14% low and 20% (32 cases); index 7% high and 11% (18 cases); dielectric constant κ 4% high and 24% (8 cases, and 2 with no value); Tauc gap 22% low and 29% (27 cases). Over amorphous materials of all sorts, they were 1% high and 2% for 50 bond lengths, and 1% high and 13% for 53 coordination numbers. Between like materials the Tauc gap did no better than predicting no change. There were too few cases to judge dielectric constant κ. No formation energy or thermal conductivity was compared.", "properties": {"density": {"bar": "met", "least_change_taken_as_resolved": "10%"}, "Young's modulus": {"bar": "missed, with an error in a change of 20%, against a bar of 13% and 44% for predicting no change", "least_change_taken_as_resolved": "22%"}, "refractive index": {"bar": "missed, with an error in a change of 11%, against a bar of 3.5% and 22% for predicting no change", "least_change_taken_as_resolved": "13%"}, "mean bond length": {"bar": "missed, with an error in a change of 2.7% among films, against a bar of 2% and 22% for predicting no change", "least_change_taken_as_resolved": "4%"}, "mean coordination number": {"bar": "missed, with an error in a change of 13% (15% among films), against a bar of 10% and 69% for predicting no change", "least_change_taken_as_resolved": "17%"}}, "failed": {"Tauc gap, between like materials": "an error in a change of 29%, against a bar of 9% and 24% for predicting no change"}}, "atoms_in_the_cell": {"Ge": 32, "Se": 29, "Sn": 11, "Te": 28}, "density_g_per_cm3": 5.318, "youngs_modulus_gpa": 27.566, "mean_coordination": 2.86, "mean_bond_length_angstrom": 2.675, "formation_energy_ev_per_atom": -0.11, "bulk_modulus_gpa": 21.432, "shear_modulus_gpa": 10.721, "failures": [], "structure_from_the_learned_potential": {"cubic_cell_side_angstrom": 14.241, "positions_angstrom": {"Ge": [[3.399, 4.24, 3.176], [13.319, 8.493, 8.149], [11.418, 0.155, 11.453], [7.672, 2.498, 2.004], [2.704, 11.858, 11.358], [13.741, 1.783, 6.531], [2.495, 0.894, 4.693], [2.443, 11.349, 3.583], [2.437, 8.307, 11.841], [10.948, 1.896, 0.717], [4.53, 7.18, 4.306], [6.97, 4.104, 5.515], [2.69, 4.659, 13.297], [7.911, 0.773, 12.85], [11.984, 8.745, 0.884], [11.283, 4.83, 1.447], [5.528, 12.18, 13.221], [12.348, 5.157, 6.85], [3.495, 5.611, 8.627], [9.468, 11.445, 5.247], [0.604, 12.3, 7.299], [9.986, 9.779, 2.162], [8.956, 10.294, 13.071], [6.339, 5.265, 13.85], [12.271, 12.877, 7.289], [6.889, 4.285, 10.098], [9.033, 13.052, 8.8], [14.159, 2.546, 13.97], [8.643, 13.175, 1.941], [7.262, 9.992, 10.391], [7.292, 13.92, 5.819], [10.907, 7.764, 4.954]], "Se": [[9.288, 0.953, 10.136], [4.314, 13.685, 11.711], [13.257, 1.241, 1.49], [9.662, 1.228, 2.837], [8.905, 8.766, 4.175], [12.705, 0.802, 8.442], [0.493, 4.801, 0.332], [11.258, 10.626, 13.431], [7.206, 12.12, 4.248], [1.925, 1.546, 13.228], [3.993, 9.629, 3.024], [4.519, 4.602, 5.292], [10.261, 6.352, 6.721], [0.139, 8.566, 12.948], [8.217, 11.944, 11.456], [11.305, 11.875, 9.258], [2.329, 6.364, 3.381], [10.159, 14.049, 13.739], [3.572, 7.043, 13.744], [1.639, 2.691, 3.296], [12.305, 4.333, 9.05], [2.094, 10.844, 5.942], [1.737, 6.475, 10.172], [6.137, 13.449, 7.846], [2.289, 13.487, 8.572], [10.842, 11.816, 3.154], [8.138, 8.37, 11.92], [9.609, 14.071, 6.379], [7.919, 10.418, 0.979]], "Sn": [[2.071, 8.506, 1.31], [1.28, 13.442, 0.579], [13.004, 10.286, 11.162], [0.542, 3.945, 10.156], [9.836, 2.774, 8.206], [5.36, 10.824, 7.124], [3.928, 1.161, 7.249], [0.379, 8.792, 4.49], [13.098, 6.314, 12.076], [0.899, 0.855, 10.473], [6.712, 7.023, 7.416]], "Te": [[0.952, 10.013, 9.097], [3.958, 7.915, 6.886], [8.091, 9.626, 7.925], [12.52, 6.725, 3.225], [8.994, 4.889, 2.951], [12.245, 2.76, 12.189], [11.531, 7.976, 9.933], [7.254, 6.632, 1.751], [0.281, 6.594, 6.834], [9.335, 4.879, 10.249], [3.082, 11.066, 13.954], [8.447, 3.395, 13.695], [0.035, 14.07, 4.898], [3.644, 13.516, 2.932], [10.699, 6.715, 13.82], [6.717, 2.859, 7.912], [1.508, 3.245, 7.281], [3.563, 2.689, 9.923], [5.632, 2.69, 11.754], [5.606, 6.556, 10.1], [6.204, 1.641, 4.522], [6.289, 0.041, 0.719], [12.258, 9.784, 6.063], [4.539, 3.589, 0.904], [12.21, 3.288, 5.085], [4.719, 10.142, 10.008], [14.168, 12.868, 12.169], [0.063, 11.161, 2.563]]}}, "structure_relaxed_by_dft": {"cubic_cell_side_angstrom": 14.365, "positions_angstrom": {"Ge": [[3.366, 4.303, 3.153], [13.616, 8.502, 8.136], [11.427, 0.068, 11.792], [7.97, 3.156, 2.365], [2.562, 11.861, 11.408], [13.88, 1.771, 6.628], [2.522, 0.975, 4.699], [2.378, 11.439, 3.474], [2.413, 8.345, 11.814], [10.984, 2.036, 0.836], [4.66, 7.398, 4.159], [7.028, 3.277, 4.786], [2.589, 4.711, 13.37], [7.928, 0.822, 12.989], [12.216, 8.983, 0.841], [11.53, 5.094, 1.511], [5.455, 12.144, 13.141], [12.525, 5.193, 6.956], [3.525, 5.572, 8.727], [9.617, 11.481, 5.476], [0.623, 12.486, 7.118], [10.262, 10.136, 2.235], [9.152, 10.506, 13.202], [6.213, 5.305, 13.983], [12.327, 12.928, 7.373], [6.884, 4.208, 10.25], [9.114, 13.181, 8.956], [14.222, 2.49, 14.13], [8.625, 13.624, 1.932], [7.343, 10.072, 10.598], [7.232, 13.717, 6.106], [11.202, 7.915, 4.969]], "Se": [[9.53, 0.948, 10.259], [4.125, 13.712, 11.755], [13.26, 1.29, 1.588], [9.704, 1.57, 3.013], [9.196, 8.929, 4.158], [12.848, 0.725, 8.548], [0.412, 4.811, 0.306], [11.504, 10.738, 13.375], [7.123, 11.66, 4.909], [1.825, 1.397, 13.45], [3.993, 9.737, 2.881], [4.873, 4.482, 4.991], [10.499, 6.499, 6.748], [0.108, 8.735, 12.937], [8.261, 12.107, 11.625], [11.348, 11.773, 9.264], [2.446, 6.489, 3.38], [10.119, 14.181, 14.201], [3.468, 7.088, 13.78], [1.547, 2.834, 3.392], [12.42, 4.418, 9.171], [2.26, 11.037, 5.876], [1.724, 6.456, 10.247], [6.19, 13.573, 8.238], [2.32, 13.605, 8.485], [10.802, 12.215, 3.321], [8.3, 8.536, 12.157], [9.559, 14.143, 6.479], [8.225, 10.825, 1.006]], "Sn": [[1.976, 8.644, 1.166], [0.971, 13.504, 0.584], [13.202, 10.446, 11.044], [0.511, 3.894, 10.31], [9.843, 2.938, 8.366], [5.454, 10.818, 7.468], [4.216, 1.267, 7.409], [0.599, 8.874, 4.597], [13.276, 6.366, 12.219], [0.913, 0.788, 10.213], [6.883, 6.874, 7.565]], "Te": [[1.059, 10.086, 9.141], [4.162, 7.874, 6.863], [8.149, 9.647, 8.161], [12.845, 6.912, 3.23], [9.201, 5.493, 2.962], [12.326, 2.637, 12.294], [11.824, 8.055, 9.992], [7.295, 6.897, 1.546], [0.4, 6.55, 6.827], [9.324, 4.925, 10.469], [2.915, 11.188, 14.037], [8.318, 3.461, 14.04], [0.037, 14.21, 4.916], [3.294, 13.704, 2.607], [10.894, 6.873, 13.944], [6.812, 3.248, 7.8], [1.546, 3.211, 7.403], [3.61, 2.63, 10.048], [5.623, 2.611, 11.94], [5.617, 6.507, 10.219], [6.052, 0.838, 4.374], [6.182, 14.261, 0.502], [12.577, 9.897, 6.088], [4.403, 3.6, 0.874], [12.242, 3.272, 5.26], [4.78, 10.048, 10.437], [14.265, 12.997, 11.993], [14.261, 11.124, 2.685]]}}, "run_times": ["melt and quench on a learned NEP in LAMMPS, and an anneal on PET-MAD-S 1.6, 6 runs (100 atoms): 744 to 1,258 s each on 4 vCPUs (AMD EPYC, Intel Xeon).", "r²SCAN+rVV10 relaxation in VASP, 6 runs (100 atoms): 406 to 1,716 s each on 16 vCPUs (AMD EPYC, Intel Xeon).", "r²SCAN response to a field in VASP, 2 runs (100 atoms): 3,739 to 4,741 s each on 16 vCPUs (AMD EPYC).", "r²SCAN+rVV10 force constants in VASP, 2 runs (100 atoms): 447 to 830 s each on 16 vCPUs (AMD EPYC).", "r²SCAN+rVV10 elastic constants in VASP, 6 runs (100 atoms): 731 to 1,064 s each on 16 vCPUs (AMD EPYC).", "HSE06 levels in VASP, 4 runs (100 atoms): 165 to 243 s each on 16 vCPUs (AMD EPYC, Intel Xeon).", "r²SCAN optical spectrum in VASP, 4 runs (100 atoms): 567 to 717 s each on 16 vCPUs (AMD EPYC).", "r²SCAN response to a field in VASP, with no result, 2 runs: 82 to 114 s each on 16 vCPUs (AMD EPYC)."]}